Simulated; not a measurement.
{"formula": "BaYCrO4", "space_group": "Pnma", "property": "band gap and magnetic moments under pressure", "method": {"name": "r²SCAN+U (U = 1 eV on Cr), from cells of slightly less and more volume with the shape and atoms relaxed, at 0 K", "program": "dft", "known_error": "In our tests of r²SCAN on nine mostly stiff crystals without moments, the gap's dE/d ln V was on average 1.0 eV from the measured one and its dE/dP 7 meV per GPa, though a soft crystal's error per GPa can be many times that, and those tests say nothing of a magnet's slopes."}, "notes": ["The remaining notes are on the crystal's structure and ground state.", "In our tests on oxides, the gap in r²SCAN with a U missed measured ones by 0.5 eV on average, and was about as often too wide as too narrow.", "r²SCAN+U can choose the wrong magnetic order, or give one to a crystal that really has none."], "caution": "Some of these results are doubtful; see the notes after them.", "values": {"gap_slope_with_pressure_meV_per_GPa": -2.2, "gap_slope_with_log_volume_eV": 0.32, "least_direct_gap_slope_with_log_volume_eV": 0.32, "log_moment_slope_with_log_volume": 0.22, "hydrostatic_bulk_modulus_GPa": 143}, "structure": {"cell": {"a": 13.047, "b": 5.681, "c": 10.207}, "sites": [["Ba", "4c", 0.0837, 0.25, 0.1023], ["Ba", "4c", 0.2915, 0.25, 0.8254], ["Y", "4c", 0.0859, 0.25, 0.4856], ["Y", "4c", 0.3566, 0.25, 0.1916], ["Cr", "4c", 0.0347, 0.25, 0.7821], ["Cr", "4c", 0.3105, 0.25, 0.4761], ["O", "4c", 0.2116, 0.25, 0.3245], ["O", "4c", 0.4145, 0.25, 0.6191], ["O", "8d", 0.0043, 0.0106, 0.6423], ["O", "8d", 0.1109, -0.0007, 0.8709], ["O", "8d", 0.2198, 0.0136, 0.5617]], "relaxed_in": "r²SCAN+U (U = 1 eV on Cr)", "starting_structure": "a guess, made by putting other elements into another crystal's structure, and relaxing or resizing it with learned potentials"}, "ground_state": {"method": "r²SCAN+U", "program": "dft", "energy_above_hull_meV_per_atom": 0, "band_gap_eV": 1.79, "magnetic_order": "antiferromagnetic"}, "notes_on_the_results": {"notes": ["With 2% less and more volume (steps of 0.02 in ln V), and the shape and atoms relaxed, in the same magnetic order, the pressure changes by +2.98 and −2.72 GPa, which is a bulk modulus of 143 GPa. Each 1% of volume changes a by 0.37%, b by 0.28% and c by 0.35%.", "The r²SCAN+U gap changes by −7 meV when squeezed and by +5 meV when stretched, so dE/d ln V is 0.32 eV and dE/dP is −2.2 meV per GPa.", "The gap stays direct, so the least direct gap has nearly the same slope.", "The integral of the spin density's size, which is 0.44 μB per atom, changes by −0.44% when squeezed and by +0.45% when stretched, so d ln m/d ln V is 0.22.", "A slope of under 1 eV in the volume is within the method's error, so even its sign is unsure."]}, "run_times": {"this_property": ["r²SCAN+U relaxation in a fixed cell, 6 runs (56 atoms, 60 k-points, spin-polarised): from 2.4 min (3 steps) to 4.6 min (4 steps) on 16 vCPUs (Intel Xeon), summing to 19 min.", "r²SCAN+U single point with band energies, 3 runs (56 atoms, 60 k-points, bands at 85 k-points, spin-polarised): 3.1 to 6.3 min each on 16 vCPUs (Intel Xeon), summing to 13 min.", "Together these used 8.5 vCPU-hours."]}}